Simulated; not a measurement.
{"formula": "LaSb", "space_group": "Fm-3m", "property": "Seebeck coefficient against doping and temperature", "of": {"carriers": "electrons"}, "method": {"name": "Boltzmann equation at a constant relaxation time, on HSE06's bands with spin–orbit coupling, as our own script fitted them to its levels and r²SCAN's", "program": "The DFT code and BoltzTraP2 26.3.1", "known_error": "In our tests on five undoped semimetals at 300 K, it had the wrong sign in two, and missed the measured coefficients by 8 to 79 μV/K, while it gave another, Fe₂VAl, a false gap of about 1 eV. In later tests with the DFT code on ScAs and WSi₂, whose bands overlap by over 1 eV, it had the right signs, and missed their small coefficients by up to 7 μV/K. Our only test on a doped crystal whose bands overlap by over 0.1 eV in r²SCAN was Cu₃SbSe₄, which is really a semiconductor, and there it missed measured coefficients by up to 370 μV/K."}, "notes": ["BoltzTraP2 interpolated the bands from 442 k-points that symmetry leaves distinct, and misses further points near the edges by about 1 meV.", "Each mass is that of one parabolic band with as many electrons and the same conductivity or Seebeck coefficient. Those are of the electrons alone, and count the undoped crystal's own among them.", "While one sign of carrier conducts, the coefficient depends on how the relaxation time changes with energy, and not on its length. The second set of values has scattering in proportion to the density of states, which in doped crystals missed measurements by more, nearly always falling short, and sometimes had the wrong sign. Among undoped semimetals it had the measured sign in CoSi, NbP, NbAs, TaAs and ScAs, but on r²SCAN's bands not in Fe₂VAl.", "Doping only moves the Fermi level in the static crystal's bands, which is crude at 10²¹ per cm³. Phonon drag and polarons are left out, and whether the crystal can be so doped or so heated isn't calculated."], "caution": "Some of these results are doubtful; see the notes after them.", "structure": {"cell": {"a": 6.532}, "sites": [["La", "4a", 0, 0, 0], ["Sb", "4b", 0.5, 0.5, 0.5]], "relaxed_in": "r²SCAN+rVV10", "starting_structure": "a measured one from the Crystallography Open Database"}, "values": {"net_doping_per_cm3": [1e+18, 1e+19, 1e+20, 1e+21], "seebeck_coefficient_microvolt_per_K": {"300 K": [-11, -11, -13, -17], "600 K": [-20, -21, -25, -33], "900 K": [-25, -26, -32, -47]}, "seebeck_coefficient_with_scattering_by_density_of_states_microvolt_per_K": {"300 K": [-4, -4, -5, -6], "600 K": [-7, -7, -8, -10], "900 K": [-10, -10, -12, -14]}, "conductivity_over_relaxation_time_1e18_per_ohm_m_s": {"300 K": [47, 48, 51, 98], "600 K": [49, 49, 52, 98], "900 K": [51, 52, 54, 99]}, "undoped_seebeck_coefficient_microvolt_per_K": {"300 K": -11, "600 K": -20, "900 K": -25}, "undoped_seebeck_coefficient_with_scattering_by_density_of_states_microvolt_per_K": {"300 K": -4, "600 K": -7, "900 K": -10}, "undoped_conductivity_over_relaxation_time_1e18_per_ohm_m_s": {"300 K": 47, "600 K": 49, "900 K": 51}, "undoped_carriers_of_each_sign_per_cm3": {"300 K": 1.7e+20, "600 K": 1.9e+20, "900 K": 2.1e+20}, "fermi_level_above_the_conduction_band_bottom_eV": {"300 K": [0.25, 0.26, 0.29, 0.59], "600 K": [0.25, 0.25, 0.29, 0.59], "900 K": [0.25, 0.25, 0.28, 0.58]}, "conductivity_mass_in_electron_masses": {"300 K": [0.18, 0.18, 0.19, 0.29], "600 K": [0.19, 0.19, 0.2, 0.29], "900 K": [0.2, 0.2, 0.21, 0.3]}, "seebeck_mass_in_electron_masses": {"300 K": [0.43, 0.44, 0.46, 0.6], "600 K": [0.45, 0.46, 0.48, 0.61], "900 K": [0.48, 0.48, 0.5, 0.62]}, "highest_power_factor_over_relaxation_time_1e10_W_per_m_K2_s": {"300 K": 2.8, "600 K": 10, "900 K": 22}, "doping_at_that_power_factor_per_cm3": {"300 K": 1e+21, "600 K": 1e+21, "900 K": 1e+21}, "seebeck_coefficient_at_that_power_factor_microvolt_per_K": {"300 K": -17, "600 K": -33, "900 K": -47}, "overlap_of_these_bands_eV": 0.59}, "ground_state": {"method": "r²SCAN+rVV10", "program": "dft", "energy_above_hull_meV_per_atom": 0, "magnetic_order": "none"}, "notes_on_the_results": {"notes": ["The bands are r²SCAN's, corrected by a fit to HSE06's own levels at 58 k-points. Near the edges the fit misses a point that is left out of it by about 1 meV, on average.", "The bands have an overlap of 0.59 eV, against an overlap of 0.37 eV in r²SCAN with spin–orbit coupling. A narrow gap or an overlap can change much with the method, and these results with it. HSE06 places f bands only roughly, so these results would be unreliable if the narrow f bands of La lay near a band edge, which this calculation doesn't tell.", "Within 0.3 eV of their bottom, the conduction bands have minima at X (3 valleys). Valleys with a barrier of under 15 meV between them count as one.", "If the real crystal has a gap, even HSE06 may leave it too narrow or closed, since the structure was relaxed without one, which can move the bonds that set it.", "The undoped crystal's own electrons and holes change the coefficient by 10 μV/K or more up to 10²⁰ per cm³ at 300 K, up to 10²⁰ at 600 K and up to 10²⁰ at 900 K, and the second set's often at heavier doping and lower temperature too. Those values hang on the overlap, and on giving electrons and holes the same relaxation time.", "The undoped values hang on the overlap, and the coefficient above all on the assumption that electrons and holes have the same relaxation time.", "The highest power factor is sought among the dopings of 10¹⁷ to 10²¹ per cm³ that give the coefficient the carriers' own sign, and leave the Fermi level within 0.5 eV of the overlap. At 300, 600 and 900 K it is still rising at one of those limits. At 300, 600 and 900 K its coefficient is under 100 μV/K in size, so the carriers' own conduction of heat would leave a poor thermoelectric.", "The remaining notes are on the crystal's structure and ground state.", "Spin–orbit coupling takes the ground state's density of states at the Fermi level from 0.07 to 0.10 per eV per atom."]}, "run_times": {"this_property": ["r²SCAN single point, 2 runs (2 atoms): 4 s (5×5×5 k-mesh) and 7 s (15×15×15 k-mesh) on 4 vCPUs (AMD EPYC).", "r²SCAN single point with band energies, 3 runs (2 atoms, 9×9×9 k-mesh): from 6 s (bands at 108 k-points) to 6 s (bands at 5 k-points) on 4 vCPUs (AMD EPYC), summing to 18 s.", "r²SCAN+SOC single point with band energies, 7 runs (2 atoms, 9×9×9 k-mesh): from 8 s (bands at 11 k-points) to 19 s (bands at 175 k-points) on 4 vCPUs (AMD EPYC), summing to 78 s.", "Gaussian-process model of a hybrid's correction to the bands, 3 runs: 2 s each on 4 vCPUs (AMD EPYC), summing to 6 s.", "HSE06+SOC single point with band energies, 2 runs (2 atoms, 5×5×5 k-mesh, light settings): 2.6 min (bands at 20 k-points) and 3.8 min (bands at 28 k-points) on 16 vCPUs (AMD EPYC).", "BoltzTraP2, band interpolation and Boltzmann transport (2 atoms, 6 bands, 442 irreducible k-points): 25 s on 4 vCPUs (AMD EPYC).", "BoltzTraP2, band interpolation and search for valleys (2 atoms, 6 bands, 442 irreducible k-points): 23 s on 4 vCPUs (AMD EPYC).", "Together these used 1.9 vCPU-hours."]}}